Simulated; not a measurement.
{"formula": "Ba4Ir3O10", "space_group": "P2_1/c", "property": "electric field gradients and quadrupole couplings", "method": {"name": "r²SCAN", "program": "dft", "known_error": "These runs use the DFT code's usual PAW data, as the ground state did."}, "notes": ["The gradients are for atoms at rest. Vzz is the tensor's principal value of largest size. A coupling is the size of eQVzz/h, for the isotope's tabulated quadrupole moment Q (Stone, IAEA, INDC(NDS)-0833, 2021). A site's number counts its element's sites in the structure's order.", "Spin–orbit coupling is left out, which can move the gradients at and beside Ir. In our tests it moved some heavy elements' by next to nothing, and Bi's in Bi₂Se₃ by over half.", "The gradients are those of the magnetic state, whose order, uneven filling of the orbitals or slight distortion can give a site a gradient or an asymmetry that the structure's symmetry forbids. Where it makes a site's atoms differ, the largest is given. An NQR line leaves out the hyperfine field of that order, which would split it.", "The gradient at Ir depends on how its open d shell is filled, which spin–orbit coupling, left out here, can change. In our tests on four salts of Fe with nearly degenerate d orbitals, the splittings were mostly 1.6 to 3 times too large.", "The remaining notes are on the crystal's structure and ground state.", "Without a U, r²SCAN can turn an insulating oxide or halide with moments into a metal.", "r²SCAN can give a metal moments that are too large, or that the real one lacks, and can choose the wrong order."], "caution": "Some of these results are doubtful; see the notes after them.", "values": {"sites": {"Ba1": {"Vzz_1e21_V_per_m2": -11.5, "asymmetry": 0.79, "isotope": "137Ba", "quadrupole_coupling_size_MHz": 65.6, "highest_NQR_line_MHz": 36.1}, "Ba2": {"Vzz_1e21_V_per_m2": 9.06, "asymmetry": 0.86, "isotope": "137Ba", "quadrupole_coupling_size_MHz": 51.7, "highest_NQR_line_MHz": 28.9}, "Ir1": {"Vzz_1e21_V_per_m2": 31.3, "asymmetry": 0.19, "Vzz_axis": "at 54° to its shortest bond (to O)", "isotope": "191Ir", "quadrupole_coupling_size_MHz": 618, "highest_NQR_line_MHz": 311}, "Ir2": {"Vzz_1e21_V_per_m2": 18.9, "asymmetry": 0.3, "Vzz_axis": "at 40° to its shortest bond (to O)", "isotope": "191Ir", "quadrupole_coupling_size_MHz": 374, "highest_NQR_line_MHz": 190}, "O1": {"Vzz_1e21_V_per_m2": -9.76, "asymmetry": 0.35, "isotope": "17O", "quadrupole_coupling_size_MHz": 6.04, "highest_NQR_line_MHz": 1.77}, "O2": {"Vzz_1e21_V_per_m2": -11.4, "asymmetry": 0.1, "isotope": "17O", "quadrupole_coupling_size_MHz": 7.07, "highest_NQR_line_MHz": 2.11}, "O3": {"Vzz_1e21_V_per_m2": -11.0, "asymmetry": 0.11, "isotope": "17O", "quadrupole_coupling_size_MHz": 6.83, "highest_NQR_line_MHz": 2.04}, "O4": {"Vzz_1e21_V_per_m2": 12.4, "asymmetry": 0.13, "isotope": "17O", "quadrupole_coupling_size_MHz": 7.68, "highest_NQR_line_MHz": 2.3}, "O5": {"Vzz_1e21_V_per_m2": 9.65, "asymmetry": 0.13, "isotope": "17O", "quadrupole_coupling_size_MHz": 5.97, "highest_NQR_line_MHz": 1.79}}}, "structure": {"cell": {"a": 7.274, "b": 13.117, "c": 5.786, "beta": 112.56}, "sites": [["Ba", "4e", 0.0833, 0.1374, 0.5354], ["Ba", "4e", 0.4843, 0.1103, 0.2381], ["Ir", "2a", 0, 0, 0], ["Ir", "4e", 0.2412, 0.6499, 0.6332], ["O", "4e", 0.0741, 0.151, 0.0224], ["O", "4e", 0.2224, 0.5256, 0.8393], ["O", "4e", 0.2114, 0.5416, 0.3662], ["O", "4e", 0.2367, 0.7273, 0.9318], ["O", "4e", 0.4695, 0.1491, 0.7296]], "relaxed_in": "r²SCAN", "starting_structure": "a measured one from the Crystallography Open Database"}, "ground_state": {"method": "r²SCAN", "program": "dft", "energy_above_hull_meV_per_atom": 0, "magnetic_order": "ferromagnetic", "kind_of_order_is_decided_in_this_method": false}, "notes_on_the_results": {"notes": ["By Löwdin's projections in the DFT code, Ir1's d orbitals hold 7.14 electrons, and dxy + dx²−y² − (dxz + dyz)/2 − dz² is +0.47, with z along the axis of Vzz; Ir2's d orbitals hold 7.05 electrons, and dxy + dx²−y² − (dxz + dyz)/2 − dz² is +0.26, with z along the axis of Vzz. These counts move charge from anions to cations, so they compare only between sites with like neighbours, and to about 0.03 electron. A positive imbalance makes Vzz more positive, but uneven p orbitals, which aren't counted, often outweigh it.", "The gradient at Ir1 and Ir2 is less sure than the known error says.", "At Ba1, Ba2, O1, O2, O3, O4 and O5, a coarser mesh of k-points may change the gradient by up to a quarter, or by 0.04 × 10²¹ V/m² where it is small.", "Where the asymmetry is near 1, Vzz's sign and axis say little.", "The remaining notes are on the crystal's structure and ground state.", "The magnetic order is undecided, since the lowest states are too close to rank with confidence.", "Spin–orbit coupling takes the ground state's density of states at the Fermi level from 0.24 to 0.36 per eV per atom.", "Spin–orbit coupling takes the ground state's largest spin moment from 0.21 to 0.08 μB."]}, "run_times": {"this_property": ["r²SCAN single point with electric field gradients (34 atoms, 210 k-points, spin-polarised): 1.8 min on 16 vCPUs (Intel Xeon).", "r²SCAN single point with electric field gradients on a coarser k-mesh as a check (34 atoms, 108 k-points, spin-polarised): 2.4 min on 16 vCPUs (Intel Xeon).", "r²SCAN single point (34 atoms, 192 k-points, spin-polarised): 4.7 min on 16 vCPUs (Intel Xeon).", "Together these used 2.4 vCPU-hours."]}}